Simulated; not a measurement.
{"formula": "AcCrO4", "space_group": "I4_1/amd", "property": "band gap", "method": {"name": "HSE06, without phonons or spin–orbit coupling, but for the values that name the coupling", "program": "dft", "known_error": "In our tests on 44 magnetic insulators of 3d metals, HSE06 missed the measured gap, mostly an edge of absorption, by 0.7 eV on average, and was usually too wide."}, "notes": ["HSE06 can hold up moments and open a false gap in a compound that is really a metal, as many with one d electron or a mixed valence are.", "That is with the moments along c, and is only an estimate, since a magnet's band edges may be other states in the two methods.", "Coordinates of k are in the reciprocal axes of the conventional cell.", "The remaining notes are on the crystal's structure and ground state.", "r²SCAN+U can choose the wrong magnetic order, or give one to a crystal that really has none."], "values": {"band_gap_eV": 2.29, "gap_type": "direct", "valence_top_at": "zone-boundary point k = (1, 0, 0)", "conduction_bottom_at": "zone-boundary point k = (1, 0, 0)", "least_direct_gap_eV": 2.29, "band_gap_with_spin_orbit_eV": 2.29, "sizes_of_the_largest_moments_within_atomic_spheres_μB": {"Cr": 0.77}}, "structure": {"origin_choice": 2, "cell": {"a": 7.609, "c": 6.675}, "sites": [["Cr", "4a", 0, 0.75, 0.125], ["Ac", "4b", 0, 0.25, 0.375], ["O", "16h", 0, 0.0786, 0.7112]], "relaxed_in": "r²SCAN+U (U = 1 eV on Cr)", "starting_structure": "a calculated one from the Open Quantum Materials Database"}, "ground_state": {"method": "r²SCAN+U", "program": "dft", "energy_above_hull_meV_per_atom": 34, "band_gap_eV": 0.55, "band_gap_with_spin_orbit_eV": 0.55, "magnetic_order": "antiferromagnetic"}, "notes_on_the_results": {"notes": ["The conduction bands are as low at Γ, to within 0.01 eV.", "Spin–orbit coupling doesn't change the gap in r²SCAN+U on this structure, and so is taken not to change HSE06's.", "The remaining notes are on the crystal's structure and ground state.", "The crystal lies 34 meV per atom above another structure of this formula, one built by analogy with a form of LaCrO₄, in space group P2_1/c."]}, "run_times": {"this_property": ["HSE06 single point (12 atoms, 32 k-points, spin-polarised): 23 s on 16 vCPUs (AMD EPYC)."]}}